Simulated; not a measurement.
{"formula": "C20H10BF2N3S4", "space_group": "P-1", "property": "point defect", "of": {"defect": "C vacancy", "site": ["C", "2i", 0.2586, 0.9805, 0.2328]}, "method": {"name": "DD-RSH-CAM supercell at one k-point, with the atoms held where r²SCAN+rVV10 left them after a search in PBEsol, and corrected for its size", "program": "VASP 6.6.1, with our DFT code for the band gap and the permittivities, and pydefect 0.10.1 for the correction"}, "notes": ["Only the nearest neighbours are listed, so longer bonds may be left out.", "In our tests on seven alkali halides, DD-RSH-CAM's gap was within 0.45 eV of the measured one in five, and 0.8 and 1.3 eV too wide in the two fluorides. So this gap may be too wide, and levels may lie nearer one edge or both than is given."], "caution": "Some of these results are doubtful; see the notes after them.", "values": {"host_band_gap_eV": 3.49, "stable_charges": [0], "further_charges_may_be_stable": true, "transition_levels": []}, "structure": {"cell": {"a": 7.409, "b": 11.928, "c": 11.904, "alpha": 64.96, "beta": 84.01, "gamma": 77.34}, "sites": [["C", "2i", 0.049, 0.4396, 0.2525], ["C", "2i", 0.0779, 0.3853, 0.1658], ["C", "2i", 0.1231, 0.293, 0.0117], ["C", "2i", 0.2055, 0.4762, 0.2662], ["C", "2i", 0.2123, 0.9823, 0.7259], ["C", "2i", 0.2243, 0.1115, 0.6675], ["C", "2i", 0.2325, 0.5267, 0.3531], ["C", "2i", 0.2409, 0.3395, 0.5668], ["C", "2i", 0.2458, 0.4682, 0.4829], ["C", "2i", 0.2586, 0.9805, 0.2328], ["C", "2i", 0.2553, 0.3805, 0.1131], ["C", "2i", 0.2627, 0.931, 0.8476], ["C", "2i", 0.2793, 0.6564, 0.4268], ["C", "2i", 0.2842, 0.0379, 0.3081], ["C", "2i", 0.2887, 0.7834, 0.4037], ["C", "2i", 0.2813, 0.328, 0.0245], ["C", "2i", 0.2809, 0.1565, 0.7462], ["C", "2i", 0.2877, 0.2857, 0.69], ["C", "2i", 0.3149, 0.9636, 0.4339], ["C", "2i", 0.3161, 0.835, 0.4837], ["H", "2i", 0.0777, 0.5492, 0.6955], ["H", "2i", 0.0991, 0.2519, 0.9507], ["H", "2i", 0.1664, 0.9295, 0.6833], ["H", "2i", 0.2341, 0.0318, 0.1343], ["H", "2i", 0.2686, 0.8353, 0.9155], ["H", "2i", 0.2817, 0.1383, 0.2683], ["H", "2i", 0.3286, 0.3388, 0.7342], ["H", "2i", 0.3384, 0.0067, 0.4935], ["H", "2i", 0.34, 0.7749, 0.5811], ["H", "2i", 0.4074, 0.3165, 0.9728], ["B", "2i", 0.2491, 0.7742, 0.205], ["N", "2i", 0.2558, 0.6471, 0.3195], ["N", "2i", 0.2621, 0.8568, 0.2806], ["N", "2i", 0.2751, 0.5518, 0.5272], ["S", "2i", 0.0567, 0.6759, 0.8946], ["S", "2i", 0.1838, 0.2305, 0.5207], ["S", "2i", 0.324, 0.0375, 0.8917], ["S", "2i", 0.3892, 0.4442, 0.1715], ["F", "2i", 0.0902, 0.8173, 0.1383], ["F", "2i", 0.403, 0.7764, 0.1278]], "relaxed_in": "r²SCAN+rVV10", "starting_structure": "a measured one from the Crystallography Open Database"}, "ground_state": {"method": "r²SCAN+rVV10", "program": "our DFT code", "energy_above_hull_meV_per_atom": 246, "magnetic_order": "none"}, "notes_on_the_results": {"notes": ["Charges from +2 to −2 were calculated, in a supercell of 160 atoms whose images lie 12.6 Å apart. There, at one mean-value k-point, away from Γ, VASP relaxed ten defect structures with PBEsol, and then, with r²SCAN+rVV10, the best at each charge that the defect held. A relaxation stops, often at its first step in the second functional, once it is predicted to gain under 4 meV more in the first or 8 meV in the second, and that gain is counted. One that runs out of steps may have up to 50 meV left. The size correction (after Kumagai and Oba) uses a static permittivity of 3.0 to 4.6 by axis. Of three sites it is on the one that is lowest at a charge of 0, by 1.89 and 2.20 eV in PBEsol. Its other charges were started only there, and on another site its levels may differ. Of the 20 sites that C has, only three were calculated.", "VASP then ran DD-RSH-CAM on three of the defect's structures and on the perfect cell, with the atoms held. Those are the states that were stable in r²SCAN or might become so, and the hybrid hasn't tested any other charge. The valence-band top is the perfect cell's highest level, moved by r²SCAN's step from its k-point to the true top, and the gap of 3.5 eV is DD-RSH-CAM's by our DFT code. DD-RSH-CAM's share of exact exchange falls from 100% at short range to 29% at long range, which is the inverse of the crystal's electronic permittivity, and is half way between at 0.4 Å.", "A charge of −1 isn't counted, since its last carriers may belong to the host, and stay near the defect only in so small a cell. But it may be a real state of the defect.", "As the Fermi level rises through the gap, the defect's charge seems to go from 0 to −1. (0/−1) isn't settled, and came out 3.06 eV above the valence-band top and 0.43 eV below the conduction-band bottom. No positive state was found to be stable in the gap.", "Counting from the valence-band top, the study from r²SCAN+rVV10's energies, in HSE06's gap of 2.4 eV, has no level in the gap.", "At a charge of 0, one H atom nearby moves 1.9 Å, into the empty site, and then has 1 C at 1.10 Å, while 2 other H atoms move 1.0 to 1.3 Å, and 3 atoms have between them formed 1 C–H bond of 1.10 Å and 1 C–N bond of 1.45 Å. At a charge of −1, with one unpaired electron and 69% of the atoms' spin on three C and two N, one H atom nearby moves 1.9 Å, into the empty site, and then has 1 C at 1.10 Å, while 2 other H atoms move 1.1 to 1.2 Å, and 3 atoms have between them formed 1 C–H bond of 1.11 Å and 1 C–N bond of 1.46 Å.", "At a charge of −1, DD-RSH-CAM leaves a force of 1.2 eV/Å, net of any in the perfect cell, on an atom, so that state might gain up to some tenths of an eV by relaxing.", "The remaining notes are on the crystal's structure and ground state.", "In our tests on crystals of molecules, so narrow a gap in r²SCAN+rVV10 was typically 25 to 40% narrower than HSE06's, which may itself be too narrow."], "on_the_method": {"known_error": "This sort of defect wasn't checked systematically, but donors' levels deeper than 0.1 eV were 0.4 eV from measured ones on average, and anion vacancies' 0.2 eV."}}, "run_times": {"this_property": ["Our DFT code, r²SCAN DFPT permittivity and Born charges with their ground state (80 atoms, 24 k-points, further k-points of its own for the field's response): 2.3 min on 16 vCPUs (Intel Xeon).", "Our DFT code, RPA@r²SCAN dielectric matrix at one q-point with its ground state (80 atoms, 2 k-points, 3,879 empty bands, 100 eV screening cutoff): 12 min on 16 vCPUs (Intel Xeon).", "Our DFT code, DD-RSH-CAM single point (80 atoms, 8 k-points): 4.1 min on 32 vCPUs (AMD EPYC).", "Our DFT code, DD-RSH-CAM's screened stand-in single point with band energies (80 atoms, 8 k-points, bands at 2 k-points): 7.9 min on 32 vCPUs (Intel Xeon).", "Our DFT code, r²SCAN single point, 2 runs (80 atoms): 18 s (45 k-points) and 25 s (12 k-points) on 16 vCPUs.", "Our DFT code, r²SCAN single point with band energies, 3 runs (80 atoms): from 16 s (24 k-points, bands at 4 k-points) to 48 s (12 k-points, bands at 45 k-points) on 16 vCPUs, summing to 1.7 min.", "Our DFT code, HSE06 single point with band energies (80 atoms, 8 k-points, bands at 2 k-points): 6.6 min on 32 vCPUs (Intel Xeon).", "Our DFT code, r²SCAN DFPT Γ-point phonons, permittivity and Born charges with their ground state (80 atoms, 24 k-points, further k-points of its own for the field's response): 16 min on 16 vCPUs (Intel Xeon).", "pydefect, finite-size charge corrections, 11 runs: 2 s each on 4 vCPUs, summing to 22 s.", "Its runs, timed or not, include those on the perfect crystal, and the semilocal search for the defect's structures."]}}